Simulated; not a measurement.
{"formula": "AgAlSeS", "space_group": "Cc", "property": "point defect", "of": {"defect": "Ag vacancy"}, "method": {"name": "HSE06 supercell at one k-point, with the atoms held where r²SCAN left them after a search in PBEsol, and corrected for its size", "program": "VASP 6.6.1, with our DFT code for the band gap and the permittivities, and pydefect 0.10.1 for the correction", "known_error": "This sort of defect wasn't checked systematically, but donors' levels deeper than 0.1 eV were 0.3 eV from measured ones on average, and anion vacancies' 0.5 eV; it binds localised holes less deeply than our study in r²SCAN, by up to 2 eV in the widest gaps."}, "notes": ["Charges from +1 to −1 were calculated, in a supercell of 48 atoms whose images lie 10.7 Å apart. There, at one mean-value k-point, away from Γ, VASP relaxed six defect structures with PBEsol, and then, with r²SCAN, the best at each charge that the defect held. A relaxation stops, often at its first step in the second functional, once it is predicted to gain under 4 meV more in the first or 8 meV in the second, and that gain is counted. One that runs out of steps may have up to 50 meV left. The size correction (after Kumagai and Oba) uses a static permittivity of 7.8 to 8.3 by axis.", "The remaining notes are on the crystal's structure and ground state.", "r²SCAN puts Cu's and Ag's filled d levels too high, so such a compound's gap is typically 0.6 to 1.1 eV too narrow, and can close."], "caution": "Some of these results are doubtful; see the notes after them.", "structure": {"cell": {"a": 8.291, "b": 8.303, "c": 6.677, "beta": 127.36}, "sites": [["Ag", "4a", 0, 0.1414, 0], ["Al", "4a", 0.016, 0.3799, 0.5011], ["Se", "4a", 0.1545, 0.1399, 0.747], ["S", "4a", 0.1173, 0.4013, 0.2543]], "relaxed_in": "r²SCAN", "starting_structure": "a calculated one, made by putting other elements into a structure from the Materials Project or the Crystallography Open Database and relaxing it with the learned potential PET-OMat"}, "values": {"host_band_gap_eV": 2.68, "stable_charges": [0, -1], "further_charges_may_be_stable": true, "transition_levels": [{"charges": "0/-1", "above_valence_band_eV": null, "below_conduction_band_eV": null}]}, "ground_state": {"method": "r²SCAN", "program": "our DFT code", "energy_above_hull_meV_per_atom": 4, "magnetic_order": "none"}, "notes_on_the_results": {"notes": ["VASP then ran HSE06 on three of the defect's structures and on the perfect cell, with the atoms held. Those are the states that were stable in r²SCAN or might become so, and the hybrid hasn't tested any other charge. The valence-band top is the perfect cell's highest level, moved by r²SCAN's step from its k-point to the true top, and the gap of 2.7 eV is HSE06's by our DFT code.", "As the Fermi level rises through the gap, the defect's charge goes from 0 to −1. (0/−1) isn't settled: at a charge of 0, the study in r²SCAN, with self-interaction taken out, traps its hole, and the hybrid binds it less than that study does, and by under 0.6 eV if at all, on a structure from that study. It isn't known whether the defect can turn positive.", "Counting from the valence-band top, the study from r²SCAN's energies, in the same gap, has (0/−1) at 0.43 eV. That study's energy at a charge of 0 isn't plain r²SCAN's, whose self-interaction tends to spread a carrier. The trapped hole's energy is taken from its orbital, as calculated in the same structure without that carrier.", "At a charge of −1, its 2 nearest S (at first 2.55 Å away) move about 0.05 Å inwards, and its 2 nearest Se (at first 2.68 Å away) move about 0.15 Å inwards.", "With self-interaction taken out, the study in r²SCAN traps a hole 0.43 eV from the valence-band top, at a charge of 0. Methods can differ by half an eV or more on such a carrier, even on one structure.", "These further numbers aren't settled. A state at a charge of 0 isn't counted, since a carrier is bound less than in r²SCAN with its self-interaction taken out. If it is counted, then by HSE06's own states, at 0 and −1, (0/−1) lies 0.25 eV above the valence-band top. The energy of so spread a hole depends on the cell. At its one k-point, the perfect crystal's highest filled level lies 0.09 eV below the valence-band top, and the hole gains up to 0.12 eV by exchange with itself.", "No starting structure put a second hole into the first one's distortion, so a state with two may lie lower than any here, which would deepen its level or add one.", "HSE06 often makes so wide a gap too narrow, by a few tenths of an eV or, in the widest, by over 2 eV, so levels may lie further from one edge or both than is given, and one just inside the true gap may be missed."]}, "run_times": {"this_property": ["Our DFT code, r²SCAN single point (8 atoms, 60 k-points): 10 s on 4 vCPUs (AMD EPYC).", "Our DFT code, HSE06 single point with band energies (8 atoms, 60 k-points, bands at 3 k-points): 54 s on 16 vCPUs (AMD EPYC).", "Our DFT code, r²SCAN single point with band energies (8 atoms, 5×5×5 k-mesh, bands at 4 k-points): 14 s on 4 vCPUs (AMD EPYC).", "Our DFT code, r²SCAN DFPT Γ-point phonons, permittivity and Born charges with their ground state (8 atoms, 80 k-points, further k-points of its own for the field's response): 42 s on 16 vCPUs (AMD EPYC).", "pydefect, finite-size charge corrections, 13 runs: 2 to 3 s each on 4 vCPUs (AMD EPYC), summing to 37 s.", "Its runs, timed or not, include those on the perfect crystal, and the semilocal search for the defect's structures."]}}